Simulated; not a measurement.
{"series": "Permittivity and gap: anatase TiO₂ with n times 2 Sc for Ti and 1 O vacancy, in the lowest arrangement found, stress-free", "what_changes": "the share", "about": "These values are gathered from the members' own records, and the series may have further members that aren't given here. A pair of members is compared in the methods that have both. The methods disagree on it if two put it in opposite orders, each by more than any stated margin, and it's otherwise too close to tell if one is within that margin. Signs are counted likewise. A percentage is null where the mean size is within the margin. Agreement between methods doesn't show that they're right.", "quantities": [{"quantity": "1000 over the mean static permittivity", "methods_and_checks": [{"for": ["n = 0"], "about": "DFT in VASP at 0 K, in small ordered cells, from structures that the learned potential PET-MAD proposed. Each functional has its own relaxations. A ferroelectric cell's permittivity is that of one frozen domain. So a dopant or strain that makes it more polar can lower it here, and yet raise it at room temperature, by bringing the Curie point nearer. No such permittivity has a check against measurements. Of the checks against measurements that bear on such cells, r²SCAN+rVV10 passed 1 and missed 2, as the members' records say."}, {"for": ["n = 1 in 24 formula units, Ti₂₂Sc₂O₄₇", "n = 1 in 16 formula units, Ti₁₄Sc₂O₃₁", "n = 1 in 12 formula units, Ti₁₀Sc₂O₂₃", "n = 1 in 8 formula units, Ti₆Sc₂O₁₅", "n = 2 in 8 formula units, Ti₄Sc₄O₁₄"], "about": "DFT in VASP at 0 K, in small ordered cells, from structures that the learned potential PET-MAD proposed. Each functional has its own relaxations. A ferroelectric cell's permittivity is that of one frozen domain. So a dopant or strain that makes it more polar can lower it here, and yet raise it at room temperature, by bringing the Curie point nearer. No such permittivity has a check against measurements. Of the checks against measurements that bear on such cells, r²SCAN+rVV10 passed 1 and missed 3, as the members' records say. It missed the check of changes with doping and alloying. A doped cell is one arrangement in one shape of cell, either of which can decide the sign of a change."}], "members": [{"member": "n = 0", "r²SCAN+rVV10": 21.0, "PBEsol": 19.3, "LDA": 22.4}, {"member": "n = 1 in 24 formula units, Ti₂₂Sc₂O₄₇", "note": "By formal charges, its ions' shifts give a polarisation in µC/cm² of 1 in r²SCAN+rVV10, 1 in PBEsol and 1.1 in the LDA.", "r²SCAN+rVV10": 22.3, "PBEsol": 20.0, "LDA": 24.9}, {"member": "n = 1 in 16 formula units, Ti₁₄Sc₂O₃₁", "r²SCAN+rVV10": 22.7, "PBEsol": 19.9, "LDA": 26.0}, {"member": "n = 1 in 12 formula units, Ti₁₀Sc₂O₂₃", "note": "By formal charges, its ions' shifts give a polarisation in µC/cm² of 3 in r²SCAN+rVV10, 4.3 in PBEsol and 3.2 in the LDA. The anatase cell ends in another form in PBEsol than in r²SCAN+rVV10 and the LDA, so their values are for different structures, in which some distances differ by about 1.0 Å or more, even at one volume. Its own record lists a doubt.", "r²SCAN+rVV10": 28.6, "PBEsol": 28.0, "LDA": 31.6}, {"member": "n = 1 in 8 formula units, Ti₆Sc₂O₁₅", "note": "The anatase cell is at the edge of what counts as that phase, since in r²SCAN+rVV10 and the LDA its bonds or its shape have changed by more than the search itself allowed. Its own record lists a doubt.", "r²SCAN+rVV10": 45.1, "PBEsol": 48.4, "LDA": 51.7}, {"member": "n = 2 in 8 formula units, Ti₄Sc₄O₁₄", "note": "As the cell repeats, its added Sc atoms form endless rows of sites under 4 Å apart. Its own record lists a doubt.", "r²SCAN+rVV10": 64.7, "PBEsol": 61.9, "LDA": 65.0}], "agreement": {"margin": 0.6, "all methods": {"on_each_member's_sign": {"agree": 6, "disagree": 0}, "on_each_pair's_order": {"agree": 13, "disagree": 0, "too_close_to_tell": 2}}, "PBEsol against r²SCAN+rVV10": {"on_each_member's_sign": {"agree": 6, "disagree": 0}, "on_each_pair's_order": {"agree": 13, "disagree": 0, "too_close_to_tell": 2}, "mean_difference": -1.15, "mean_absolute_difference_as_percent_of_the_mean_size": 6.6, "mean_absolute_difference_in_changes_between_members_as_percent_of_their_mean_size": 12.9}, "LDA against r²SCAN+rVV10": {"on_each_member's_sign": {"agree": 6, "disagree": 0}, "on_each_pair's_order": {"agree": 14, "disagree": 0, "too_close_to_tell": 1}, "mean_difference": 2.87, "mean_absolute_difference_as_percent_of_the_mean_size": 8.4, "mean_absolute_difference_in_changes_between_members_as_percent_of_their_mean_size": 12.8}}}, {"quantity": "the permittivity between fields of ±1 MV/cm along the most polarisable axis", "methods_and_checks": [{"for": ["n = 0"], "about": "DFT in VASP at 0 K, in small ordered cells, from structures that the learned potential PET-MAD proposed. Each functional has its own relaxations. Of the checks against measurements that bear on such cells, r²SCAN+rVV10 passed none and missed 1, as the members' records say."}, {"for": ["n = 1 in 24 formula units, Ti₂₂Sc₂O₄₇", "n = 1 in 16 formula units, Ti₁₄Sc₂O₃₁", "n = 1 in 12 formula units, Ti₁₀Sc₂O₂₃", "n = 1 in 8 formula units, Ti₆Sc₂O₁₅", "n = 2 in 8 formula units, Ti₄Sc₄O₁₄"], "about": "DFT in VASP at 0 K, in small ordered cells, from structures that the learned potential PET-MAD proposed. Each functional has its own relaxations. Of the checks against measurements that bear on such cells, r²SCAN+rVV10 passed none and missed 1, as the members' records say. A doped cell is one arrangement in one shape of cell, either of which can decide the sign of a change."}], "members": [{"member": "n = 0", "r²SCAN+rVV10": 57.3, "PBEsol": 62.6, "LDA": 53.1}, {"member": "n = 1 in 24 formula units, Ti₂₂Sc₂O₄₇", "r²SCAN+rVV10": 58.4, "PBEsol": 64.5, "LDA": 50.9}, {"member": "n = 1 in 16 formula units, Ti₁₄Sc₂O₃₁", "r²SCAN+rVV10": 53.7, "PBEsol": 61.3, "LDA": 46.5}, {"member": "n = 1 in 12 formula units, Ti₁₀Sc₂O₂₃", "note": "The anatase cell ends in another form in PBEsol than in r²SCAN+rVV10 and the LDA, so their values are for different structures, in which some distances differ by about 1.0 Å or more, even at one volume. Its own record lists a doubt.", "r²SCAN+rVV10": 44.8, "PBEsol": 69.4, "LDA": 39.1}, {"member": "n = 1 in 8 formula units, Ti₆Sc₂O₁₅", "note": "The anatase cell is at the edge of what counts as that phase, since in r²SCAN+rVV10 and the LDA its bonds or its shape have changed by more than the search itself allowed. Its own record lists a doubt.", "r²SCAN+rVV10": 25.7, "PBEsol": 23.3, "LDA": 20.8}, {"member": "n = 2 in 8 formula units, Ti₄Sc₄O₁₄", "note": "As the cell repeats, its added Sc atoms form endless rows of sites under 4 Å apart. Its own record lists a doubt.", "r²SCAN+rVV10": 17.3, "PBEsol": 18.0, "LDA": 17.1}], "agreement": {"margin": 1.6, "all methods": {"on_each_member's_sign": {"agree": 6, "disagree": 0}, "on_each_pair's_order": {"agree": 10, "disagree": 4, "too_close_to_tell": 1}}, "PBEsol against r²SCAN+rVV10": {"on_each_member's_sign": {"agree": 6, "disagree": 0}, "on_each_pair's_order": {"agree": 10, "disagree": 3, "too_close_to_tell": 2}, "mean_difference": 6.98, "mean_absolute_difference_as_percent_of_the_mean_size": 18.2, "mean_absolute_difference_in_changes_between_members_as_percent_of_their_mean_size": 50.6}, "LDA against r²SCAN+rVV10": {"on_each_member's_sign": {"agree": 6, "disagree": 0}, "on_each_pair's_order": {"agree": 14, "disagree": 0, "too_close_to_tell": 1}, "mean_difference": -4.95, "mean_absolute_difference_as_percent_of_the_mean_size": 11.5, "mean_absolute_difference_in_changes_between_members_as_percent_of_their_mean_size": 15.0}}}, {"quantity": "the gap, in eV", "methods_and_checks": [{"for": ["n = 0"], "about": "DFT in VASP at 0 K, in small ordered cells, from structures that the learned potential PET-MAD proposed. Each functional has its own relaxations, but for the hybrids and any G₀W₀, which are on the r²SCAN+rVV10 structures. Of the checks against measurements that bear on such cells, HSE06 passed 1 and missed none, as the members' records say."}, {"for": ["n = 1 in 24 formula units, Ti₂₂Sc₂O₄₇", "n = 1 in 16 formula units, Ti₁₄Sc₂O₃₁", "n = 1 in 12 formula units, Ti₁₀Sc₂O₂₃", "n = 1 in 8 formula units, Ti₆Sc₂O₁₅", "n = 2 in 8 formula units, Ti₄Sc₄O₁₄"], "about": "DFT in VASP at 0 K, in small ordered cells, from structures that the learned potential PET-MAD proposed. Each functional has its own relaxations, but for the hybrids and any G₀W₀, which are on the r²SCAN+rVV10 structures. Of the checks against measurements that bear on such cells, HSE06 passed 1 and missed none, as the members' records say. A doped cell is one arrangement in one shape of cell, either of which can decide the sign of a change."}], "members": [{"member": "n = 0", "r²SCAN+rVV10": 2.55, "PBEsol": 2.14, "LDA": 2.11, "HSE06": 3.69, "dielectric-dependent hybrid": 3.5, "G₀W₀": 3.91}, {"member": "n = 1 in 24 formula units, Ti₂₂Sc₂O₄₇", "r²SCAN+rVV10": 2.63, "PBEsol": 2.24, "LDA": 2.21, "HSE06": 3.76, "dielectric-dependent hybrid": 3.66}, {"member": "n = 1 in 16 formula units, Ti₁₄Sc₂O₃₁", "r²SCAN+rVV10": 2.69, "PBEsol": 2.29, "LDA": 2.27, "HSE06": 3.84, "dielectric-dependent hybrid": 3.79}, {"member": "n = 1 in 12 formula units, Ti₁₀Sc₂O₂₃", "note": "The anatase cell ends in another form in PBEsol than in r²SCAN+rVV10 and the LDA, so their values are for different structures, in which some distances differ by about 1.0 Å or more, even at one volume. Its own record lists a doubt.", "r²SCAN+rVV10": 3.0, "PBEsol": 2.75, "LDA": 2.61, "HSE06": 4.2, "dielectric-dependent hybrid": 4.19}, {"member": "n = 1 in 8 formula units, Ti₆Sc₂O₁₅", "note": "The anatase cell is at the edge of what counts as that phase, since in r²SCAN+rVV10 and the LDA its bonds or its shape have changed by more than the search itself allowed. Its own record lists a doubt.", "r²SCAN+rVV10": 3.31, "PBEsol": 2.89, "LDA": 2.91, "HSE06": 4.56, "dielectric-dependent hybrid": 4.6}, {"member": "n = 2 in 8 formula units, Ti₄Sc₄O₁₄", "note": "As the cell repeats, its added Sc atoms form endless rows of sites under 4 Å apart. Its own record lists a doubt.", "r²SCAN+rVV10": 4.2, "PBEsol": 3.71, "LDA": 3.68, "HSE06": 5.48, "dielectric-dependent hybrid": 5.89}], "agreement": {"margin": 0.02, "all methods": {"on_each_member's_sign": {"agree": 6, "disagree": 0}, "on_each_pair's_order": {"agree": 15, "disagree": 0}}, "PBEsol against r²SCAN+rVV10": {"on_each_member's_sign": {"agree": 6, "disagree": 0}, "on_each_pair's_order": {"agree": 15, "disagree": 0}, "mean_difference": -0.393, "mean_absolute_difference_as_percent_of_the_mean_size": 12.8, "mean_absolute_difference_in_changes_between_members_as_percent_of_their_mean_size": 12.3}, "LDA against r²SCAN+rVV10": {"on_each_member's_sign": {"agree": 6, "disagree": 0}, "on_each_pair's_order": {"agree": 15, "disagree": 0}, "mean_difference": -0.432, "mean_absolute_difference_as_percent_of_the_mean_size": 14.1, "mean_absolute_difference_in_changes_between_members_as_percent_of_their_mean_size": 7.3}, "HSE06 against r²SCAN+rVV10": {"on_each_member's_sign": {"agree": 6, "disagree": 0}, "on_each_pair's_order": {"agree": 15, "disagree": 0}, "mean_difference": 1.19, "mean_absolute_difference_as_percent_of_the_mean_size": 38.9, "mean_absolute_difference_in_changes_between_members_as_percent_of_their_mean_size": 10.7}, "dielectric-dependent hybrid against r²SCAN+rVV10": {"on_each_member's_sign": {"agree": 6, "disagree": 0}, "on_each_pair's_order": {"agree": 15, "disagree": 0}, "mean_difference": 1.21, "mean_absolute_difference_as_percent_of_the_mean_size": 39.4, "mean_absolute_difference_in_changes_between_members_as_percent_of_their_mean_size": 43.1}}}]}